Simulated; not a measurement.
{"formula": "C4H2CoN2O5S", "space_group": "P2_1", "property": "magnetic ordering temperature, exchange couplings and magnons", "method": {"name": "r²SCAN+rVV10 fit to collinear orders' energies, with a classical Monte Carlo", "program": "The DFT code and UppASD 6.0.2", "known_error": "On insulators in our tests, it came within a quarter of the measured ordering temperature for 8 of 17, and was mostly too high."}, "notes": ["These values belong to the calculated collinear order, which may well not be the real one, and another order would have others.", "The couplings are from the energies of collinear orders, with the relaxed crystal held. 14 runs were made, in cells of up to 120 atoms. The k-meshes have 8 to 18 points.", "The magnons are from linear spin-wave theory without anisotropy.", "The Curie–Weiss temperature is much rougher than an ordering temperature, and can have the wrong sign where couplings compete.", "A coupling's neighbours are the number of such pairs that an atom of its first site has, on average.", "With the same couplings, quantum spins S would have mean-field and Curie–Weiss temperatures (S + 1)/S times as large as these classical ones.", "An element's sites are numbered as they come in the structure.", "The remaining notes are on the crystal's structure and ground state.", "Without a U, the gap in r²SCAN+rVV10 of a compound with moments on an open d shell can be several times too narrow.", "r²SCAN+rVV10 can choose the wrong magnetic order, or give one to a crystal that really has none."], "caution": "Some of these results are doubtful; see the notes after them.", "values": {"neel_temperature_K": null, "mean_field_temperature_K": 35, "curie_weiss_temperature_K": -31, "model_keeps_the_order": true, "magnon_bandwidth_meV": 2.9, "fastest_magnon_speed_km_per_s": 0.74, "slowest_magnon_speed_km_per_s": 0.33, "mean_spins_with_what_they_induce_μB": {"Co1": 3.0, "Co2": 3.0}, "chief_couplings": [{"pair": "Co1–Co2", "distance_Å": 5.15, "neighbours": 1, "spins": "parallel", "J_meV": 0.04}, {"pair": "Co1–Co2", "distance_Å": 5.41, "neighbours": 1, "spins": "parallel", "J_meV": 0.49}, {"pair": "Co1–Co2", "distance_Å": 5.41, "neighbours": 1, "spins": "parallel", "J_meV": -0.03}, {"pair": "Co1–Co2", "distance_Å": 6.62, "neighbours": 1, "spins": "opposed", "J_meV": -8.4}, {"pair": "Co1–Co1", "distance_Å": 6.61, "neighbours": 2, "spins": "opposed", "J_meV": -0.02}, {"pair": "Co2–Co2", "distance_Å": 6.63, "neighbours": 2, "spins": "opposed", "J_meV": -0.03}]}, "structure": {"cell": {"a": 6.995, "b": 6.993, "c": 13.214, "beta": 91.13}, "sites": [["Co", "2a", 0.2024, 0, 0.3189], ["Co", "2a", 0.2755, -0.0008, 0.8204], ["C", "2a", 0.1013, 0.3167, 0.1911], ["C", "2a", 0.1909, 0.1767, 0.1205], ["C", "2a", 0.2108, 0.3402, 0.9382], ["C", "2a", 0.2267, 0.1836, 0.0157], ["C", "2a", 0.398, 0.0688, 0.511], ["C", "2a", 0.4153, 0.0627, 0.6177], ["C", "2a", 0.4278, 0.6279, 0.3106], ["C", "2a", 0.4539, 0.5845, 0.5691], ["O", "2a", 0.0084, 0.4528, 0.1539], ["O", "2a", 0.0715, 0.4165, 0.6797], ["O", "2a", 0.1185, 0.2763, 0.284], ["O", "2a", 0.189, 0.5091, 0.9629], ["O", "2a", 0.2313, 0.2832, 0.8471], ["O", "2a", 0.2819, 0.5839, 0.5459], ["O", "2a", 0.2956, 0.7249, 0.3463], ["O", "2a", 0.3525, 0.7231, 0.8245], ["O", "2a", 0.4523, 0.5885, 0.2186], ["O", "2a", 0.4786, 0.0872, 0.34], ["N", "2a", 0.2199, 0.0317, 0.4786], ["N", "2a", 0.2304, 0.006, 0.161], ["N", "2a", 0.2525, 0.0108, 0.661], ["N", "2a", 0.2907, 0.0171, 0.9811], ["H", "2a", 0.1384, 0.3859, 0.7439], ["H", "2a", 0.1572, 0.4915, 0.6355], ["H", "2a", 0.2837, 0.6337, 0.8694], ["H", "2a", 0.3999, 0.6578, 0.7639], ["S", "2a", 0.0856, 0.9827, 0.5742], ["S", "2a", 0.3042, 0.8619, 0.0728]], "relaxed_in": "r²SCAN+rVV10", "starting_structure": "a measured one from the Crystallography Open Database"}, "ground_state": {"method": "r²SCAN+rVV10", "program": "dft", "energy_above_hull_meV_per_atom": 186, "magnetic_order": "antiferromagnetic"}, "notes_on_the_results": {"notes": ["They are fitted to E = −Σ J e·e over pairs of unit vectors, so a positive J favours parallel spins. There are 7 couplings, out to 6.6 Å, which take in those of longer bonds. Of the couplings, 1 is too small to tell from none, and taken as none. The fit has no separate term for one bond within that reach, at 6.64 Å, so its coupling is either missing or taken in by others. The fit misses the energies by 0.00 meV per spin, where those energies span 8.9 meV per spin.", "All of one atom's couplings add up to: Co1 +8.93, Co2 +8.94 meV. In such a sum each counts as positive where it favours this order. In the model, parallel spins lie 8.4 meV per spin above this order, with the structure held.", "In the model this order is stable against every small turn, so no spiral, canting or other order lies lower.", "In a classical Monte Carlo (UppASD) it orders at 1.7 K, against 35 K in mean field. Many other orders have almost the same energy, and the order in which the simulated sample began may only be frozen in, so the Monte Carlo's figure is an upper bound."]}, "run_times": {"this_property": ["r²SCAN+rVV10 single point, 14 runs (spin-polarised): from 32 s (60 atoms, 18 k-points) to 69 s (120 atoms, 8 k-points) on 16 vCPUs, summing to 11 min.", "UppASD, classical Heisenberg Monte Carlo temperature scan with the model's ground state and spin waves (4 spins and 12 couplings per cell, supercells of some thousands of spins): 29 s on 16 vCPUs (AMD EPYC).", "Together these used 3.0 vCPU-hours."]}}